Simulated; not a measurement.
{"material": "PtIn₂ on AlGaN₂(000-1)", "family": "contacts to nitride semiconductors", "design": {"semiconductor": "AlGaN2", "face": "(000-1)", "contact": "PtIn2"}, "name": "PtIn₂ on AlGaN₂(000-1)", "semiconductor": "AlGaN2", "semiconductor_face": "(000-1)", "contact": "PtIn2", "contact_structure": "relaxed from COD 9009697", "contact_space_group": "Fm-3m", "spin": "none, so any magnetic order is left out", "terminating_element": null, "segregated_element": null, "method": "Periodic cells of alternating semiconductor and contact, each with two interfaces and its own orientation of the contact, which takes the strain. The learned potential PET-MAD chose each cell's endings and arrangement. Our DFT code then relaxed all but the semiconductor's middle in r²SCAN (PAW, 480 eV). A barrier joins r²SCAN's Fermi level to the bulk's HSE06 band edges through the electrostatic potential in that middle, with spin–orbit coupling in the valence edge. It is the named face's, and the interface energy is the mean of that face's and the opposite one's. The interface energy is against the bulk semiconductor and the strained contact, whose strain energy is the learned potential's, at the chemical potentials given, which are in the middle of any range that is left free, and against the pure element for any added atoms. That with no reservoir has each cell at the potentials that favour it least, of those that the two crystals allow with the difference between the two mixed elements held as given. A relaxation has settled once its forces are under 0.12 eV/Å and the next step promises under 0.03 eV, or once they are under 0.35 eV/Å and two steps have gained under 0.03 eV.", "check_against_measurements": {"summary": "This method failed its comparison with measurements on such contacts. Against published electron barriers of 13 contacts on GaN and AlN, it was 1.16 eV off (root mean square), though studies of n-type and p-type layers differ by more than that among themselves. Within one study, the difference between two contacts was 1.00 eV off, which is worse than the 0.42 eV of predicting none. AlGaN₂, BN, most compounds and interface energies are unchecked. That comparison came before the search was made to favour stoichiometric faces, and a rerun of most of its cases was still worse than predicting none. The calculated gaps of GaN and AlN are 3.15 and 5.61 eV, against a measured 3.43 (Liu et al., MRS Proceedings) and 6.02 (Physical Review B 82, 075208, 2010). So these values are this method's, and aren't known to be a real contact's.", "properties": {}}, "notes": ["across this face the ordered alloy is a stack of pure planes, and each face is tried with only three of its four endings, so which parent compound's layer the contact meets, and a surplus of up to a plane, needn't be a preference", "on this polar face the barrier is rough, as the potential's slope in the semiconductor's middle is followed in a straight line to the face", "every interface is clean and at 0 K; the search lets the outer 3 to 4 Å of each crystal mix, which for a reactive metal can take up most or all of the contact, as that may be only 11 Å thick", "the search is short and can miss the lowest arrangement, and the barriers have no image lowering or band bending", "the k-mesh is shifted to leave out the zone's centre, so states at a band's very edge aren't sampled; a negative barrier means that the Fermi level lies in the band, and its size is rough", "VASP supplied the band edges' small steps from the k-mesh to the true extrema, and the spin–orbit shift", "the two mixed elements' chemical potentials differ as the energies of formation of AlN and GaN do, or as nearly as the contact allows", "in choosing the cells, any more or less N than a stoichiometric face has was priced at whichever end of the semiconductor's range of chemical potentials favours it least", "AlGaN₂ is an ordered crystal, which stands for the alloy with equal parts", "the search could add or remove outer atoms, so the element that meets the contact needn't be the one that usually ends this face"], "electron_barrier_eV": 2.91, "hole_barrier_eV": 1.27, "hse06_band_gap_eV": 4.18, "interface_energy_J_per_m2": 2.02, "interface_energy_with_no_reservoir_J_per_m2": 2.14, "values_are": "means over the cells", "cells_without_a_result": 0, "barrier_standard_error_eV": 0.31, "barrier_standard_error_is": "from these cells' scatter", "chemical_potentials_against_the_elements_eV": {"Al": -2.6, "Ga": -0.65, "N": -0.65, "Pt": -0.91, "In": -0.46}, "cells": [{"contact_face": "(111)", "contact_strains_percent": [6.1, 6.1], "area_angstrom2": 60.0, "formula": "Al35Ga28In26N63Pt12", "electron_barrier_eV": 2.6, "hole_barrier_eV": 1.58, "interface_energy_J_per_m2": 2.04, "rough_electron_barrier_at_the_opposite_face_eV": 1.54, "k_mesh": [4, 4, 1], "largest_force_eV_per_angstrom": 0.1, "relaxation_settled": true, "thickest_mixed_layer_angstrom": 0.0, "contact_atoms": 38, "contact_atoms_over_3.6_angstrom_from_the_semiconductors": 27, "structure_from_the_learned_potential": {"lattice_angstrom": [[6.291, 5.448, 0.0], [-7.864, 2.724, 0.0], [2.425, -4.041, 38.024]], "species": ["In", "In", "In", "Pt", "In", "Pt", "Pt", "In", "Al", "Al", "Al", "Al", "Al", "N", "N", "N", "N", "N", "N", "N", "Al", "Al", "Ga", "Ga", "Ga", "Ga", "Ga", "Ga", "N", "N", "N", "N", "N", "N", "N", "Ga", "Al", "Al", "Al", "Al", "Al", "Al", "Al", "N", "N", "N", "N", "N", "N", "N", "Ga", "Ga", "Ga", "Ga", "Ga", "Ga", "Ga", "N", "N", "N", "N", "N", "N", "N", "Al", "Al", "Al", "Al", "Al", "Al", "Al", "N", "N", "N", "N", "N", "N", "N", "Ga", "Ga", "Ga", "Ga", "Ga", "Ga", "Ga", "N", "N", "N", "N", "N", "N", "N", "Al", "Al", "Al", "Al", "Al", "Al", "Al", "N", "N", "N", "N", "N", "N", "N", "Ga", "Ga", "Ga", "Ga", "Ga", "Ga", "Ga", "N", "N", "N", "N", "N", "N", "N", "Al", "Al", "Al", "Al", "Al", "Al", "Al", "N", "N", "N", "N", "N", "N", "N", "In", "In", "In", "In", "In", "In", "Pt", "Pt", "Pt", "In", "In", "In", "In", "In", "In", "Pt", "Pt", "Pt", "In", "In", "In", "In", "In", "In", "Pt", "Pt", "Pt", "In", "In", "In"], "cartesian_positions_angstrom": [[-5.423, 4.741, -13.514], [-0.156, 4.448, -13.405], [3.932, 5.246, -13.449], [-2.796, 5.479, -13.2], [-0.841, 7.432, -13.148], [-0.142, 1.804, -12.629], [1.596, 6.371, -12.542], [-2.818, 2.801, -13.073], [1.492, 2.663, -10.547], [-3.126, 5.454, -10.662], [3.045, 5.469, -10.457], [-4.698, 2.624, -10.419], [-0.028, 0.108, -10.454], [0.018, 3.684, -9.894], [3.111, 3.604, -10.067], [-6.246, 3.604, -9.894], [-1.565, 6.402, -10.013], [-3.11, 3.609, -10.024], [-1.638, 0.879, -9.859], [1.572, 6.35, -9.684], [0.072, 5.515, -10.436], [-1.473, 2.673, -10.456], [3.139, 3.616, -8.003], [-6.275, 3.628, -7.904], [-1.578, 6.366, -7.971], [-3.132, 3.635, -7.973], [-1.594, 0.894, -7.885], [1.572, 6.353, -7.768], [-0.037, 5.451, -7.257], [-1.574, 2.725, -7.298], [1.579, 2.727, -7.3], [-3.149, 5.45, -7.341], [-7.859, 2.722, -7.296], [3.152, 5.402, -7.257], [-4.693, 2.752, -7.259], [0.006, 3.646, -7.903], [-4.708, 2.738, -5.357], [-3.146, 5.448, -5.402], [-1.574, 2.726, -5.379], [-0.017, 5.447, -5.356], [0.002, -0.003, -5.379], [1.578, 2.725, -5.381], [3.152, 5.428, -5.357], [-6.293, 3.632, -4.821], [3.148, 3.618, -4.816], [-3.137, 3.64, -4.82], [-1.585, 6.358, -4.819], [-1.572, 0.907, -4.824], [0.001, 3.627, -4.822], [1.573, 6.355, -4.826], [-6.291, 3.632, -2.846], [3.145, 3.632, -2.846], [-3.145, 3.632, -2.846], [-1.573, 6.356, -2.846], [-1.573, 0.908, -2.846], [0.0, 3.632, -2.846], [1.573, 6.356, -2.846], [-4.718, 2.724, -2.178], [-3.145, 5.448, -2.178], [-1.573, 2.724, -2.178], [0.0, 5.448, -2.178], [0.0, 0.0, -2.178], [1.573, 2.724, -2.178], [3.145, 5.448, -2.178], [-4.718, 2.724, -0.286], [-3.145, 5.448, -0.286], [-1.573, 2.724, -0.286], [0.0, 5.448, -0.286], [0.0, 0.0, -0.286], [1.573, 2.724, -0.286], [3.145, 5.448, -0.286], [-6.291, 3.632, 0.286], [3.145, 3.632, 0.286], [-3.145, 3.632, 0.286], [-1.573, 6.356, 0.286], [-1.573, 0.908, 0.286], [0.0, 3.632, 0.286], [1.573, 6.356, 0.286], [-6.291, 3.632, 2.252], [3.145, 3.632, 2.252], [-3.145, 3.632, 2.252], [-1.573, 6.356, 2.252], [-1.573, 0.908, 2.252], [0.0, 3.632, 2.252], [1.573, 6.356, 2.252], [-4.718, 2.724, 2.919], [-3.145, 5.448, 2.919], [-1.573, 2.724, 2.919], [0.0, 5.448, 2.919], [0.0, 0.0, 2.919], [1.573, 2.724, 2.919], [3.145, 5.448, 2.919], [-4.719, 2.72, 4.811], [-3.146, 5.456, 4.813], [-1.576, 2.719, 4.813], [0.008, 5.447, 4.813], [-0.002, 0.005, 4.812], [1.579, 2.725, 4.811], [3.147, 5.448, 4.813], [-6.29, 3.632, 5.385], [3.144, 3.639, 5.404], [-3.152, 3.636, 5.374], [-1.565, 6.36, 5.374], [-1.578, 0.903, 5.404], [0.0, 3.624, 5.374], [1.58, 6.354, 5.404], [-0.004, 3.603, 7.324], [-1.544, 6.368, 7.324], [-3.169, 3.652, 7.324], [-6.29, 3.633, 7.341], [-1.593, 0.898, 7.378], [3.147, 3.658, 7.379], [1.594, 6.344, 7.379], [0.007, 5.412, 7.976], [-3.116, 5.474, 7.975], [-1.609, 2.738, 7.975], [0.005, 0.007, 8.016], [1.575, 2.718, 8.015], [-4.725, 2.726, 8.015], [3.146, 5.45, 8.122], [0.013, 5.344, 9.846], [-1.668, 2.769, 9.844], [-3.057, 5.513, 9.845], [1.58, 2.723, 9.906], [0.002, 0.009, 9.906], [-4.722, 2.722, 9.906], [3.147, 5.45, 10.102], [-1.462, 6.375, 10.471], [-0.04, 3.531, 10.472], [-3.213, 3.72, 10.47], [3.186, 3.574, 10.497], [-1.541, 0.973, 10.496], [1.502, 6.354, 10.498], [-6.289, 3.634, 10.587], [-4.332, 4.836, 12.154], [-0.447, 2.006, 12.155], [0.061, 6.787, 12.157], [-1.578, 4.542, 14.326], [3.143, 5.45, 14.203], [-6.295, 3.632, 14.412], [-1.035, 1.838, 14.723], [-4.187, 5.414, 14.726], [0.494, 6.36, 14.728], [-3.648, 2.668, 15.654], [1.082, 3.686, 15.638], [-2.165, 7.268, 15.644], [-1.049, 1.822, 17.508], [-4.212, 5.444, 17.513], [0.503, 6.366, 17.514], [-3.697, 2.73, 18.364], [1.036, 3.628, 18.34], [-2.111, 7.261, 18.35], [-6.312, 3.63, 19.142], [-1.585, 4.531, 19.07], [3.138, 5.46, 19.059], [-3.78, 2.77, 21.074], [1.121, 3.642, 21.035], [-2.105, 7.221, 21.056], [-6.314, 3.633, 21.926], [-1.631, 4.545, 21.83], [3.108, 5.494, 21.815], [-1.056, 1.832, 22.18], [-4.163, 5.488, 22.633], [0.479, 6.268, 22.535]]}, "structure_relaxed_in_r2scan": {"lattice_angstrom": [[6.291, 5.448, 0.0], [-7.864, 2.724, 0.0], [2.456, -3.914, 38.078]], "species": ["In", "In", "In", "Pt", "In", "Pt", "Pt", "In", "Al", "Al", "Al", "Al", "Al", "N", "N", "N", "N", "N", "N", "N", "Al", "Al", "Ga", "Ga", "Ga", "Ga", "Ga", "Ga", "N", "N", "N", "N", "N", "N", "N", "Ga", "Al", "Al", "Al", "Al", "Al", "Al", "Al", "N", "N", "N", "N", "N", "N", "N", "Ga", "Ga", "Ga", "Ga", "Ga", "Ga", "Ga", "N", "N", "N", "N", "N", "N", "N", "Al", "Al", "Al", "Al", "Al", "Al", "Al", "N", "N", "N", "N", "N", "N", "N", "Ga", "Ga", "Ga", "Ga", "Ga", "Ga", "Ga", "N", "N", "N", "N", "N", "N", "N", "Al", "Al", "Al", "Al", "Al", "Al", "Al", "N", "N", "N", "N", "N", "N", "N", "Ga", "Ga", "Ga", "Ga", "Ga", "Ga", "Ga", "N", "N", "N", "N", "N", "N", "N", "Al", "Al", "Al", "Al", "Al", "Al", "Al", "N", "N", "N", "N", "N", "N", "N", "In", "In", "In", "In", "In", "In", "Pt", "Pt", "Pt", "In", "In", "In", "In", "In", "In", "Pt", "Pt", "Pt", "In", "In", "In", "In", "In", "In", "Pt", "Pt", "Pt", "In", "In", "In"], "cartesian_positions_angstrom": [[-5.436, 4.724, -13.56], [-0.195, 4.472, -13.448], [3.896, 5.224, -13.501], [-2.822, 5.453, -13.178], [-0.874, 7.409, -13.161], [-0.113, 1.823, -12.63], [1.58, 6.39, -12.569], [-2.772, 2.743, -13.099], [1.483, 2.666, -10.572], [-3.127, 5.456, -10.661], [3.043, 5.485, -10.472], [-4.7, 2.61, -10.452], [-0.017, 0.125, -10.469], [0.014, 3.696, -9.889], [3.109, 3.611, -10.058], [-6.234, 3.612, -9.885], [-1.569, 6.412, -10.0], [-3.111, 3.613, -10.021], [-1.636, 0.879, -9.85], [1.572, 6.349, -9.669], [0.076, 5.529, -10.46], [-1.466, 2.669, -10.489], [3.135, 3.622, -8.023], [-6.266, 3.631, -7.924], [-1.576, 6.372, -7.991], [-3.132, 3.633, -8.0], [-1.595, 0.895, -7.903], [1.573, 6.354, -7.781], [-0.041, 5.455, -7.241], [-1.574, 2.729, -7.291], [1.579, 2.732, -7.292], [-3.15, 5.452, -7.339], [-7.855, 2.727, -7.287], [3.154, 5.4, -7.241], [-4.688, 2.755, -7.245], [0.006, 3.654, -7.927], [-4.706, 2.741, -5.361], [-3.147, 5.45, -5.414], [-1.574, 2.728, -5.388], [-0.019, 5.449, -5.36], [0.003, -0.001, -5.386], [1.577, 2.728, -5.389], [3.153, 5.428, -5.36], [-6.291, 3.635, -4.811], [3.149, 3.618, -4.805], [-3.135, 3.644, -4.809], [-1.586, 6.361, -4.809], [-1.571, 0.911, -4.813], [0.002, 3.629, -4.81], [1.573, 6.357, -4.812], [-6.291, 3.632, -2.846], [3.145, 3.632, -2.846], [-3.145, 3.632, -2.846], [-1.573, 6.356, -2.846], [-1.573, 0.908, -2.846], [0.0, 3.632, -2.846], [1.573, 6.356, -2.846], [-4.718, 2.724, -2.178], [-3.145, 5.448, -2.178], [-1.573, 2.724, -2.178], [0.0, 5.448, -2.178], [0.0, 0.0, -2.178], [1.573, 2.724, -2.178], [3.145, 5.448, -2.178], [-4.718, 2.724, -0.286], [-3.145, 5.448, -0.286], [-1.573, 2.724, -0.286], [0.0, 5.448, -0.286], [0.0, 0.0, -0.286], [1.573, 2.724, -0.286], [3.145, 5.448, -0.286], [-6.291, 3.632, 0.286], [3.145, 3.632, 0.286], [-3.145, 3.632, 0.286], [-1.573, 6.356, 0.286], [-1.573, 0.908, 0.286], [0.0, 3.632, 0.286], [1.573, 6.356, 0.286], [-6.291, 3.632, 2.252], [3.145, 3.632, 2.252], [-3.145, 3.632, 2.252], [-1.573, 6.356, 2.252], [-1.573, 0.908, 2.252], [0.0, 3.632, 2.252], [1.573, 6.356, 2.252], [-4.718, 2.724, 2.919], [-3.145, 5.448, 2.919], [-1.573, 2.724, 2.919], [0.0, 5.448, 2.919], [0.0, 0.0, 2.919], [1.573, 2.724, 2.919], [3.145, 5.448, 2.919], [-4.722, 2.718, 4.817], [-3.149, 5.453, 4.818], [-1.581, 2.718, 4.818], [0.005, 5.444, 4.818], [-0.005, 0.002, 4.817], [1.576, 2.723, 4.817], [3.143, 5.446, 4.819], [-6.293, 3.63, 5.379], [3.142, 3.637, 5.397], [-3.155, 3.636, 5.368], [-1.567, 6.357, 5.368], [-1.581, 0.902, 5.397], [-0.003, 3.621, 5.368], [1.577, 6.351, 5.398], [-0.009, 3.598, 7.326], [-1.55, 6.362, 7.326], [-3.174, 3.647, 7.327], [-6.295, 3.628, 7.342], [-1.599, 0.893, 7.381], [3.142, 3.653, 7.381], [1.589, 6.339, 7.381], [0.002, 5.406, 7.965], [-3.122, 5.468, 7.967], [-1.613, 2.732, 7.966], [-0.001, 0.001, 7.998], [1.571, 2.714, 8.0], [-4.73, 2.72, 8.001], [3.141, 5.444, 8.111], [0.003, 5.336, 9.844], [-1.677, 2.764, 9.846], [-3.066, 5.502, 9.848], [1.569, 2.71, 9.901], [-0.0, -0.001, 9.898], [-4.734, 2.72, 9.903], [3.139, 5.441, 10.095], [-1.472, 6.365, 10.459], [-0.047, 3.524, 10.464], [-3.221, 3.711, 10.462], [3.176, 3.564, 10.487], [-1.544, 0.965, 10.481], [1.493, 6.348, 10.485], [-6.301, 3.627, 10.565], [-4.358, 4.831, 12.163], [-0.449, 1.971, 12.153], [0.065, 6.77, 12.162], [-1.583, 4.532, 14.31], [3.144, 5.453, 14.234], [-6.287, 3.634, 14.394], [-1.037, 1.804, 14.733], [-4.181, 5.422, 14.756], [0.5, 6.342, 14.752], [-3.648, 2.625, 15.662], [1.073, 3.625, 15.647], [-2.132, 7.214, 15.651], [-1.038, 1.81, 17.495], [-4.211, 5.437, 17.521], [0.517, 6.34, 17.521], [-3.669, 2.7, 18.349], [1.027, 3.605, 18.338], [-2.102, 7.255, 18.354], [-6.296, 3.601, 19.136], [-1.585, 4.49, 19.12], [3.146, 5.442, 19.092], [-3.775, 2.851, 21.058], [1.122, 3.71, 21.033], [-2.081, 7.293, 21.068], [-6.305, 3.681, 21.924], [-1.619, 4.639, 21.866], [3.135, 5.542, 21.828], [-1.046, 1.913, 22.217], [-4.144, 5.549, 22.665], [0.52, 6.31, 22.601]]}}, {"contact_face": "(111)", "contact_strains_percent": [6.1, 6.1], "area_angstrom2": 60.0, "formula": "Al35Ga28In22N63Pt12", "electron_barrier_eV": 3.23, "hole_barrier_eV": 0.96, "interface_energy_J_per_m2": 2.0, "rough_electron_barrier_at_the_opposite_face_eV": 1.31, "k_mesh": [4, 4, 1], "largest_force_eV_per_angstrom": 0.061, "relaxation_settled": true, "thickest_mixed_layer_angstrom": 0.0, "contact_atoms": 34, "contact_atoms_over_3.6_angstrom_from_the_semiconductors": 18, "structure_from_the_learned_potential": {"lattice_angstrom": [[6.291, 5.448, 0.0], [-7.864, 2.724, 0.0], [2.42, -4.0, 35.842]], "species": ["In", "In", "In", "Pt", "Pt", "Pt", "In", "In", "Al", "Al", "Al", "Al", "N", "N", "N", "N", "N", "Al", "N", "N", "Al", "Al", "Ga", "Ga", "Ga", "N", "Ga", "N", "Ga", "N", "N", "N", "N", "N", "Ga", "Ga", "Al", "Al", "Al", "Al", "Al", "Al", "Al", "N", "N", "N", "N", "N", "N", "N", "Ga", "Ga", "Ga", "Ga", "Ga", "Ga", "Ga", "N", "N", "N", "N", "N", "N", "N", "Al", "Al", "Al", "Al", "Al", "Al", "Al", "N", "N", "N", "N", "N", "N", "N", "Ga", "Ga", "Ga", "Ga", "Ga", "Ga", "Ga", "N", "N", "N", "N", "N", "N", "N", "Al", "Al", "Al", "Al", "Al", "Al", "Al", "N", "N", "N", "N", "N", "N", "N", "Ga", "Ga", "Ga", "Ga", "Ga", "Ga", "Ga", "N", "N", "N", "N", "N", "N", "N", "Al", "Al", "Al", "Al", "Al", "Al", "Al", "N", "N", "N", "N", "N", "N", "N", "In", "In", "In", "Pt", "Pt", "Pt", "In", "In", "In", "In", "In", "Pt", "Pt", "Pt", "In", "In", "In", "In", "In", "In", "Pt", "Pt", "Pt", "In", "In", "In"], "cartesian_positions_angstrom": [[-7.318, 5.026, -13.454], [-2.349, 6.588, -13.48], [-5.201, 2.113, -13.538], [-0.061, 5.09, -13.19], [-1.571, 0.858, -12.546], [-4.69, 4.669, -12.643], [2.591, 4.661, -13.07], [-2.296, 3.46, -13.086], [-0.005, 5.426, -10.649], [-0.102, 0.022, -10.484], [-3.233, 5.398, -10.512], [-4.725, 2.826, -10.534], [3.15, 3.689, -9.864], [0.049, 3.6, -10.004], [-1.61, 6.332, -10.052], [-6.344, 3.604, -9.925], [1.566, 6.402, -10.035], [1.67, 2.685, -10.509], [-1.556, 0.901, -9.664], [-3.098, 3.598, -9.89], [3.218, 5.532, -10.364], [-1.526, 2.619, -10.374], [-1.578, 6.343, -7.995], [-6.306, 3.619, -7.928], [1.558, 6.373, -7.979], [1.57, 2.712, -7.294], [-3.132, 3.626, -7.902], [3.104, 5.458, -7.259], [-1.564, 0.903, -7.749], [-1.547, 2.754, -7.257], [-0.002, 5.45, -7.338], [-3.139, 5.452, -7.298], [-1.551, 8.13, -7.259], [-4.719, 2.725, -7.303], [3.143, 3.643, -7.887], [0.022, 3.633, -7.966], [-4.718, 2.722, -5.382], [-3.14, 5.449, -5.38], [-1.561, 2.74, -5.356], [-0.001, 5.449, -5.402], [0.014, -0.019, -5.358], [1.571, 2.721, -5.378], [3.126, 5.45, -5.357], [-6.287, 3.631, -4.819], [3.146, 3.629, -4.824], [-3.148, 3.632, -4.823], [-1.569, 6.343, -4.816], [-1.571, 0.906, -4.829], [0.01, 3.64, -4.819], [1.559, 6.359, -4.819], [-6.291, 3.632, -2.846], [3.145, 3.632, -2.846], [-3.145, 3.632, -2.846], [-1.573, 6.356, -2.846], [-1.573, 0.908, -2.846], [0.0, 3.632, -2.846], [1.573, 6.356, -2.846], [-4.718, 2.724, -2.178], [-3.145, 5.448, -2.178], [-1.573, 2.724, -2.178], [0.0, 5.448, -2.178], [0.0, 0.0, -2.178], [1.573, 2.724, -2.178], [3.145, 5.448, -2.178], [-4.718, 2.724, -0.286], [-3.145, 5.448, -0.286], [-1.573, 2.724, -0.286], [0.0, 5.448, -0.286], [0.0, 0.0, -0.286], [1.573, 2.724, -0.286], [3.145, 5.448, -0.286], [-6.291, 3.632, 0.286], [3.145, 3.632, 0.286], [-3.145, 3.632, 0.286], [-1.573, 6.356, 0.286], [-1.573, 0.908, 0.286], [0.0, 3.632, 0.286], [1.573, 6.356, 0.286], [-6.291, 3.632, 2.252], [3.145, 3.632, 2.252], [-3.145, 3.632, 2.252], [-1.573, 6.356, 2.252], [-1.573, 0.908, 2.252], [0.0, 3.632, 2.252], [1.573, 6.356, 2.252], [-4.718, 2.724, 2.919], [-3.145, 5.448, 2.919], [-1.573, 2.724, 2.919], [0.0, 5.448, 2.919], [0.0, 0.0, 2.919], [1.573, 2.724, 2.919], [3.145, 5.448, 2.919], [-4.72, 2.724, 4.819], [-3.143, 5.451, 4.819], [-1.57, 2.722, 4.819], [0.001, 5.449, 4.818], [0.001, 0.0, 4.813], [1.573, 2.724, 4.818], [3.147, 5.448, 4.818], [-6.297, 3.63, 5.39], [3.146, 3.632, 5.383], [-3.145, 3.632, 5.377], [-1.57, 6.362, 5.39], [-1.568, 0.903, 5.39], [0.001, 3.632, 5.383], [1.573, 6.356, 5.383], [-3.145, 3.633, 7.341], [-1.563, 0.896, 7.362], [-1.566, 6.371, 7.362], [-6.306, 3.631, 7.362], [3.147, 3.637, 7.352], [1.569, 6.356, 7.352], [0.003, 3.63, 7.351], [-1.574, 2.717, 7.986], [-3.138, 5.452, 7.987], [-4.724, 2.73, 7.986], [3.143, 5.455, 8.002], [-0.004, 5.444, 8.002], [1.579, 2.724, 8.001], [0.0, 0.001, 8.083], [-1.584, 2.71, 9.878], [-3.125, 5.444, 9.878], [-4.722, 2.744, 9.877], [3.139, 5.474, 9.908], [-0.016, 5.429, 9.908], [1.6, 2.719, 9.906], [0.002, 0.001, 10.034], [-3.144, 3.632, 10.416], [3.171, 3.652, 10.415], [0.005, 3.6, 10.416], [1.544, 6.369, 10.416], [-1.599, 0.926, 10.514], [-1.574, 6.324, 10.514], [-6.26, 3.646, 10.511], [3.515, 3.78, 12.574], [-0.056, 3.226, 12.573], [1.253, 6.621, 12.572], [-1.33, 5.717, 12.665], [-5.852, 4.145, 12.669], [-2.247, 1.021, 12.669], [-3.138, 3.635, 12.667], [-0.003, -0.002, 13.607], [-1.02, 5.341, 15.277], [2.197, 1.871, 15.279], [-2.732, 0.957, 15.278], [0.016, -0.008, 16.249], [1.581, 4.546, 16.199], [-3.126, 3.63, 16.17], [-0.48, 2.696, 16.83], [-5.254, 1.815, 16.905], [4.207, 3.657, 16.832], [-0.002, -0.111, 18.923], [1.558, 4.618, 18.873], [-3.081, 3.604, 18.843], [-0.495, 2.75, 19.588], [-5.221, 1.792, 19.689], [4.153, 3.631, 19.589], [-1.088, 5.38, 20.451], [2.107, 1.784, 19.994], [-2.518, 0.916, 20.335]]}, "structure_relaxed_in_r2scan": {"lattice_angstrom": [[6.291, 5.448, 0.0], [-7.864, 2.724, 0.0], [2.487, -4.242, 35.727]], "species": ["In", "In", "In", "Pt", "Pt", "Pt", "In", "In", "Al", "Al", "Al", "Al", "N", "N", "N", "N", "N", "Al", "N", "N", "Al", "Al", "Ga", "Ga", "Ga", "N", "Ga", "N", "Ga", "N", "N", "N", "N", "N", "Ga", "Ga", "Al", "Al", "Al", "Al", "Al", "Al", "Al", "N", "N", "N", "N", "N", "N", "N", "Ga", "Ga", "Ga", "Ga", "Ga", "Ga", "Ga", "N", "N", "N", "N", "N", "N", "N", "Al", "Al", "Al", "Al", "Al", "Al", "Al", "N", "N", "N", "N", "N", "N", "N", "Ga", "Ga", "Ga", "Ga", "Ga", "Ga", "Ga", "N", "N", "N", "N", "N", "N", "N", "Al", "Al", "Al", "Al", "Al", "Al", "Al", "N", "N", "N", "N", "N", "N", "N", "Ga", "Ga", "Ga", "Ga", "Ga", "Ga", "Ga", "N", "N", "N", "N", "N", "N", "N", "Al", "Al", "Al", "Al", "Al", "Al", "Al", "N", "N", "N", "N", "N", "N", "N", "In", "In", "In", "Pt", "Pt", "Pt", "In", "In", "In", "In", "In", "Pt", "Pt", "Pt", "In", "In", "In", "In", "In", "In", "Pt", "Pt", "Pt", "In", "In", "In"], "cartesian_positions_angstrom": [[-7.302, 5.02, -13.426], [-2.347, 6.627, -13.369], [-5.159, 2.166, -13.423], [-0.047, 5.127, -13.18], [-1.583, 0.904, -12.55], [-4.665, 4.729, -12.63], [2.6, 4.703, -13.13], [-2.268, 3.527, -13.12], [-0.004, 5.421, -10.664], [-0.105, 0.022, -10.495], [-3.237, 5.404, -10.512], [-4.726, 2.797, -10.536], [3.14, 3.684, -9.86], [0.037, 3.598, -9.982], [-1.606, 6.33, -10.026], [-6.341, 3.598, -9.923], [1.563, 6.386, -10.003], [1.655, 2.685, -10.513], [-1.565, 0.898, -9.674], [-3.107, 3.599, -9.891], [3.214, 5.518, -10.405], [-1.54, 2.62, -10.399], [-1.578, 6.342, -8.006], [-6.309, 3.616, -7.943], [1.561, 6.366, -7.991], [1.568, 2.71, -7.288], [-3.134, 3.623, -7.919], [3.105, 5.455, -7.248], [-1.568, 0.901, -7.776], [-1.551, 2.75, -7.25], [-0.003, 5.446, -7.328], [-3.14, 5.449, -7.292], [-1.554, 8.129, -7.254], [-4.721, 2.722, -7.298], [3.141, 3.644, -7.904], [0.017, 3.628, -7.98], [-4.72, 2.721, -5.388], [-3.142, 5.448, -5.385], [-1.564, 2.738, -5.361], [-0.001, 5.447, -5.406], [0.011, -0.019, -5.363], [1.57, 2.719, -5.383], [3.126, 5.448, -5.36], [-6.289, 3.63, -4.814], [3.145, 3.628, -4.817], [-3.149, 3.632, -4.817], [-1.57, 6.343, -4.812], [-1.571, 0.906, -4.82], [0.009, 3.639, -4.814], [1.56, 6.36, -4.813], [-6.291, 3.632, -2.846], [3.145, 3.632, -2.846], [-3.145, 3.632, -2.846], [-1.573, 6.356, -2.846], [-1.573, 0.908, -2.846], [0.0, 3.632, -2.846], [1.573, 6.356, -2.846], [-4.718, 2.724, -2.178], [-3.145, 5.448, -2.178], [-1.573, 2.724, -2.178], [0.0, 5.448, -2.178], [0.0, 0.0, -2.178], [1.573, 2.724, -2.178], [3.145, 5.448, -2.178], [-4.718, 2.724, -0.286], [-3.145, 5.448, -0.286], [-1.573, 2.724, -0.286], [0.0, 5.448, -0.286], [0.0, 0.0, -0.286], [1.573, 2.724, -0.286], [3.145, 5.448, -0.286], [-6.291, 3.632, 0.286], [3.145, 3.632, 0.286], [-3.145, 3.632, 0.286], [-1.573, 6.356, 0.286], [-1.573, 0.908, 0.286], [0.0, 3.632, 0.286], [1.573, 6.356, 0.286], [-6.291, 3.632, 2.252], [3.145, 3.632, 2.252], [-3.145, 3.632, 2.252], [-1.573, 6.356, 2.252], [-1.573, 0.908, 2.252], [0.0, 3.632, 2.252], [1.573, 6.356, 2.252], [-4.718, 2.724, 2.919], [-3.145, 5.448, 2.919], [-1.573, 2.724, 2.919], [0.0, 5.448, 2.919], [0.0, 0.0, 2.919], [1.573, 2.724, 2.919], [3.145, 5.448, 2.919], [-4.719, 2.725, 4.823], [-3.142, 5.451, 4.823], [-1.57, 2.722, 4.823], [0.002, 5.449, 4.822], [0.002, 0.001, 4.817], [1.574, 2.724, 4.822], [3.148, 5.448, 4.822], [-6.295, 3.632, 5.384], [3.147, 3.633, 5.377], [-3.143, 3.633, 5.371], [-1.568, 6.363, 5.384], [-1.566, 0.904, 5.384], [0.002, 3.633, 5.377], [1.575, 6.356, 5.377], [-3.141, 3.633, 7.342], [-1.559, 0.896, 7.361], [-1.562, 6.372, 7.361], [-6.304, 3.632, 7.361], [3.152, 3.637, 7.351], [1.573, 6.356, 7.35], [0.006, 3.629, 7.351], [-1.569, 2.716, 7.977], [-3.133, 5.453, 7.977], [-4.722, 2.73, 7.975], [3.148, 5.455, 7.994], [0.0, 5.443, 7.994], [1.584, 2.724, 7.995], [0.004, 0.0, 8.075], [-1.58, 2.708, 9.876], [-3.121, 5.445, 9.874], [-4.719, 2.743, 9.871], [3.145, 5.472, 9.903], [-0.008, 5.428, 9.902], [1.602, 2.72, 9.905], [0.006, 0.002, 10.03], [-3.14, 3.633, 10.384], [3.178, 3.652, 10.405], [0.009, 3.599, 10.405], [1.55, 6.368, 10.402], [-1.597, 0.923, 10.501], [-1.562, 6.321, 10.497], [-6.255, 3.652, 10.5], [3.542, 3.802, 12.562], [-0.065, 3.228, 12.566], [1.247, 6.64, 12.552], [-1.358, 5.725, 12.67], [-5.843, 4.14, 12.677], [-2.226, 1.058, 12.693], [-3.138, 3.641, 12.623], [0.009, -0.008, 13.621], [-1.035, 5.324, 15.283], [2.193, 1.868, 15.295], [-2.691, 0.947, 15.302], [0.009, -0.037, 16.262], [1.578, 4.553, 16.143], [-3.122, 3.61, 16.186], [-0.476, 2.674, 16.859], [-5.272, 1.809, 16.932], [4.196, 3.655, 16.846], [0.017, -0.094, 18.934], [1.539, 4.626, 18.823], [-3.122, 3.594, 18.844], [-0.537, 2.798, 19.639], [-5.242, 1.855, 19.743], [4.157, 3.688, 19.609], [-1.077, 5.392, 20.331], [2.084, 1.874, 19.981], [-2.535, 0.917, 20.235]]}}], "notes_on_the_results": {"notes": ["the search could add or remove atoms at the chemical potentials given, as if from a reservoir, and the interface energy includes what that gained; had the two crystals been their only source, with pure elements left over or the alloy's proportions shifted, the same cells would give 2.14 J/m², or less if those elements reacted in turn"]}, "run_times": ["structure search with the learned potential PET-MAD, 2 runs (160 to 164 atoms): 662 to 699 s each on 16 vCPUs (AMD EPYC).", "r²SCAN relaxation in our DFT code, 2 runs (160 to 164 atoms): 225 to 300 s each on 16 vCPUs (Intel Xeon).", "r²SCAN single point in our DFT code (164 atoms): 856 s on 16 vCPUs (Intel Xeon).", "r²SCAN single point in our DFT code (160 atoms): 212 s on 16 vCPUs (Intel Xeon)."]}